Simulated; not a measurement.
{"formula": "C5H5ClN4", "space_group": "Cmce", "property": "band gap", "method": {"name": "HSE06, without phonons or spin–orbit coupling, but for the values that name the coupling", "program": "dft", "known_error": ""}, "notes": ["Coordinates of k are in the reciprocal axes of the conventional cell."], "values": {"band_gap_eV": 3.9, "gap_type": "indirect", "valence_top_at": "zone-boundary point k = (0, 1, 0)", "conduction_bottom_at": "Γ", "least_direct_gap_eV": 3.95, "least_direct_gap_at": "Γ", "band_gap_with_spin_orbit_eV": 3.89}, "structure": {"cell": {"a": 6.29, "b": 9.784, "c": 21.352}, "sites": [["C", "8f", 0, 0.0136, 0.1167], ["C", "8f", 0, 0.0293, 0.1805], ["C", "8f", 0, 0.0873, 0.7811], ["C", "8f", 0, 0.2093, 0.4613], ["C", "8f", 0, 0.2243, 0.8644], ["H", "8f", 0, 0.0601, 0.3881], ["H", "8f", 0, 0.0776, 0.7304], ["H", "8f", 0, 0.0951, 0.0824], ["H", "8f", 0, 0.1309, 0.2006], ["H", "8f", 0, 0.1442, 0.5023], ["N", "8f", 0, 0.1157, 0.9049], ["N", "8f", 0, 0.157, 0.9657], ["N", "8f", 0, 0.164, 0.4014], ["N", "8f", 0, 0.2148, 0.803], ["Cl", "8f", 0, 0.1401, 0.6165]], "relaxed_in": "r²SCAN+rVV10", "starting_structure": "a measured one from the Crystallography Open Database"}, "ground_state": {"method": "r²SCAN+rVV10", "program": "dft", "energy_above_hull_meV_per_atom": 263, "band_gap_eV": 2.97, "magnetic_order": "none"}, "notes_on_the_results": {"notes": ["The gap with spin–orbit coupling is HSE06's, less the 0.01 eV that the coupling takes from the gap in r²SCAN on this structure."]}, "run_times": {"this_property": ["HSE06 single point with band energies (60 atoms, 16 k-points, bands at 3 k-points): 30 s on 32 vCPUs (Intel Xeon).", "r²SCAN single point (60 atoms, 16 k-points): 30 s on 4 vCPUs (Intel Xeon).", "r²SCAN single point (60 atoms, 60 k-points): 22 s on 16 vCPUs (Intel Xeon).", "r²SCAN single point with band energies, 2 runs (60 atoms, 16 k-points): 6 s (bands at 13 k-points) and 14 s (bands at 47 k-points) on 16 vCPUs (AMD EPYC).", "r²SCAN+SOC single point with band energies (60 atoms, 16 k-points, with a search for the band edges over many further k-points): 32 s on 16 vCPUs (Intel Xeon).", "Together these used 38 vCPU-minutes.", "Of these, the runs added for a study of the band edges with spin–orbit coupling (methods run: r²SCAN, r²SCAN+SOC) used 22 vCPU-minutes.", "A calculation may also rest on runs that weren't added for it."]}}